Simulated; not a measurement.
{"formula": "RbNa3S2", "space_group": "C2/m", "property": "refractive index and optical absorption", "method": {"name": "r²SCAN+rVV10 by independent particles, moved to HSE06's gap, without excitons, local fields, phonons or spin–orbit coupling", "program": "dft", "known_error": "In our tests on 54 crystals with direct gaps over 1.2 eV, it missed the refractive index measured below the gap by 3% on average, while Abbe numbers were about a quarter too high, and absorption near the edge was often only half the measured."}, "notes": ["The onsets share the error of HSE06's gap. In our tests on 150 semiconductors to which it gave 1 to 4 eV, HSE06 missed the measured gap by 0.3 eV on average, and was up to about 1 eV too narrow in ionic ones.", "The remaining notes are on the crystal's structure and ground state.", "The gap in r²SCAN+rVV10 is typically 20 to 30% too narrow, by our tests."], "values": {"refractive_index_at_long_wavelengths": 1.89, "electronic_permittivity": 3.57, "refractive_index_at_589_nm": 1.98, "refractive_index_at_589_nm_by_polarisation": {"at 36° from a": 1.96, "along b": 1.97, "at 25° from c": 1.99}, "birefringence_at_long_wavelengths": 0.022, "birefringence_at_589_nm": 0.025, "abbe_number": 12, "onset_of_direct_absorption_at_1_per_μm_eV": 2.97, "onset_above_band_gap_eV": 0.09, "onset_of_direct_absorption_at_10_per_μm_eV": 3.6, "direct_absorption_at_589_nm_per_μm": 0, "efficiency_of_an_ideal_solar_cell_0.5_μm_thick_by_direct_absorption_percent": 4.8}, "structure": {"cell": {"a": 17.977, "b": 4.47, "c": 11.106, "beta": 101.03}, "sites": [["Rb", "2a", 0, 0, 0], ["Rb", "4i", 0.1613, 0, 0.7107], ["Na", "2d", 0, 0.5, 0.5], ["Na", "4i", 0.0447, 0, 0.3177], ["Na", "4i", 0.217, 0, 0.396], ["Na", "4i", 0.324, 0, 0.0362], ["Na", "4i", 0.3789, 0, 0.7908], ["S", "4i", 0.1896, 0, 0.1353], ["S", "4i", 0.357, 0, 0.5391], ["S", "4i", 0.463, 0, 0.2134]], "relaxed_in": "r²SCAN+rVV10", "starting_structure": "a calculated one from the Alexandria database"}, "ground_state": {"method": "r²SCAN+rVV10", "program": "dft", "energy_above_hull_meV_per_atom": 70, "magnetic_order": "none"}, "notes_on_the_results": {"notes": ["Every transition is moved up by 0.52 eV, which makes the least direct gap 2.89 eV, as in HSE06. That is also its band gap.", "The transition across r²SCAN+rVV10's least direct gap, at Γ, is weak: its Kane energy 2|p|²/m is 0.45 eV, as a mean over polarisations. The first transition at that point whose mean Kane energy is 1 eV or more lies 0.04 eV higher.", "Some polarisation reaches 1 per μm at 2.94 eV, and at 3.10 eV all of them do, a spread of 0.16 eV. The first polarisation lies at 37° from c and the last at 26° from a, 90° apart.", "Up to 10 eV, the mean ε₂, smoothed by 0.1 eV, has peaks of 1.2 at 3.8 eV, 6.1 at 6.1 eV and 4.6 at 7.1 eV.", "Sunlight (AM1.5G) offers 2.5 mA/cm² above the band gap of 2.89 eV, of which a film 500 nm thick on a mirror, with no reflection at its front, absorbs 2.0. With only the radiative loss of a perfect absorber with that gap, a film's efficiency would be 4.8%."]}, "run_times": {"this_property": ["HSE06 single point with band energies (18 atoms, 25 k-points, bands at 6 k-points): 37 s on 16 vCPUs (Intel Xeon).", "r²SCAN+rVV10 single point with independent-particle optics (18 atoms, 60 k-points, 153 bands, k·p interpolation between the k-points): 37 s on 16 vCPUs (Intel Xeon).", "r²SCAN+rVV10 single point with independent-particle optics (18 atoms, 60 k-points, 1 k-point for the optics, 32 empty bands): 17 s on 16 vCPUs (Intel Xeon).", "Together these used 24 vCPU-minutes."]}}